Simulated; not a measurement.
{"film": "amorphous In–Ga–Zn oxide (In:Ga:Zn = 5:1:3)", "defect": "two H in an oxygen vacancy", "method": "Plane-wave PAW DFT in VASP 6.6.1, with the potentials In_d, Ga_d_GW, Zn, O and H, at 450 eV, in a periodic amorphous cell of about 72 metal atoms, made self-consistent at the one k-point (¼, ¼, ¼). Each run begins with a rough one in PBEsol, which in a charged cell gives a BRMIX warning, as it starts from neutral atoms. Every run is a single point at a structure that r²SCAN relaxed in our DFT code, in a cell that a learned potential had quenched. A defect's structure is a minimum from a search about one site. It needn't be the lowest there, nor its charge the stable one. The cell has one defect for about 100 O, and a uniform background cancels any charge. Its O are matched to the perfect film's by the least movement, which also names any vacant site, and a distance from the defect is from the nearest of that site and its H. r²SCAN and LAK are meta-GGAs, and HSE06 is a screened hybrid. A shift is a core electron's binding energy, as XPS sees it, less its element's mean in the perfect cell. An initial-state shift has no hole, and is that of the depth of r²SCAN's 1s level, for the metals too. A shift with the hole comes from the cost in total energy of taking an electron from one atom's O 1s, In 3d, Ga 2p or Zn 2p shell and out of the cell, while the valence electrons relax, without spin, and the atoms and the other core electrons are held. That cost less the 1s level's depth is set against its mean over eight O, or two atoms of that metal, drawn at random from the perfect cell, and the difference is added to the initial-state shift. A defect's cell is aligned with the perfect one on the levels of the half of the atoms that lie furthest from the defect. The atoms described are any hydroxyl's O, the nearest metal to any H on metal and, where electrons are trapped, the nearby metal or pair of metals whose spheres gain most s electrons in r²SCAN. Beside an H, those must also match the metals that hold the electrons in our DFT code. If that leaves no O or no metal, the most changed one is added, which is that within 4 Å whose 1s level the defect moves most, up or down. In, Ga and Zn count as bonded to O within 2.65, 2.35 and 2.5 Å, and to H within 2.45, 2.2 and 2.25, and H to O within 1.3.", "film's_making": "The film is modelled by 6 cubic, periodic and stoichiometric cells of 168 atoms, with no surface and no hydrogen of their own. A learned potential cooled each from a melt, at 10 K/ps from 1,900 to 700 K, at no pressure. 2 more of this film's cells were dropped for beginning to crystallise. r²SCAN relaxed the cells to zero pressure, though a cube keeps a shear stress of about 1 GPa, and aged them: it put a vacancy (neutral, and +2) or a proton at each O, or a hydride beside each metal atom, relaxed, undid that and relaxed again, and kept any form that was over 0.04 eV lower with no O–O or metal–metal bond. A wider search can still find lower ones. A sputtered or ALD film isn't made so, and its structure may differ.", "known_errors": "An initial-state shift can have the wrong sign beside a defect: in our first 450 or so defects, r²SCAN's hole added 0.4 to 1.0 eV at a hydroxyl, and took 0.3 to 1.0 eV from a metal with trapped electrons, 0.2 ± 0.1 from a hydride's metal and 0.1 ± 0.2 from an O beside a vacancy. Beside a charged defect that was alone, with no free carriers, the shifts would be roughly 0.2 eV higher for each positive charge and lower for each negative one, which can be 100% of them, and that isn't added. The few drawn atoms leave the zero of the shifts with a hole unsure by about 0.04 eV, or 8% of a shift of 0.5 eV. In five defects' cells, a cutoff of 600 eV or four k-points moved r²SCAN's shifts by at most 0.01 eV, or 2% of their mean size. Between gases, such shifts were within about 5% of those of PySCF with all electrons, though each metal had only two or three gases. No larger cell was tried, and no second code has repeated a film.", "lab_check": "Against hydroxyls' measured O 1s shifts in eight crystalline hydroxides and oxyhydroxides, r²SCAN's were 14% (0.16 eV) off on average, mostly too small, which passes our bar of 25%. LAK's and HSE06's were 12% off. In amorphous InGaZnO₄, ZnGa₂O₄ and ZnAl₂O₄, seven separations of O 1s from a metal's line, less the same in that metal's own oxide, were 92% (0.23 eV) off in r²SCAN, which misses that bar, though the sources themselves scatter by 0.1 to 0.3 eV. The shifts of metal–metal bonds in GaSe and InSe had the right sign and were 33% too small, but are too few for a test. No shift at a vacancy or a hydride was checked.", "series": "XPS shifts: pairs of H in oxygen vacancies in amorphous In–Ga–Zn oxide (In:Ga:Zn = 5:1:3)", "cell": {"name": "cell 2, site 94", "atoms_with_no_defect": "In40 Ga8 Zn24 O96", "side_Å": 12.97, "film's_density_g/cm³": 6.31}, "charge": "+2", "hydrogen_is": "one H on metal and a hydroxyl", "metals_about_the_vacant_site_in_the_perfect_film": "In3Zn", "atoms_within_4_Å_of_the_defect_or_described_below,_by_their_numbers_in_this_cell,_xyz_in_Å": "the vacant site: -0.73 -0.04 0.64; H 167: 0.00 0.00 0.00; H 168: 1.70 0.51 -0.25; O 113: 2.58 0.86 -0.46; In 4: 0.12 -1.85 0.36; In 6: -0.81 1.42 -1.42; O 136: 2.31 -1.76 0.72; O 165: -2.72 1.25 -0.32; In 33: -3.24 -0.50 0.79; In 12: 3.80 -0.92 -0.70; O 96: -2.15 -2.14 -0.01; Zn 62: -1.46 -0.56 3.10; In 29: 3.55 1.51 1.46; O 87: -0.04 -1.84 2.55; In 38: 2.10 2.90 -1.50; O 140: 0.96 1.58 -2.69; O 160: -1.48 -0.38 -2.38; O 77: -2.89 0.90 2.38; O 164: 0.10 3.10 -0.39; O 102: 0.05 -2.58 -1.76; O 122: 2.83 3.36 0.55; O 81: 2.17 0.77 2.88; O 153: 4.73 -0.19 1.09; O 155: -2.98 -1.70 2.65; In 9: -2.92 2.72 1.29; O 90: -0.47 0.63 4.18; Zn 71: 1.11 3.82 1.35; O 120: 3.25 -2.01 -2.52; In 8: 1.92 -1.27 3.17; Zn 55: -0.27 -1.71 -3.49; Zn 52: -2.78 -3.32 1.55; O 105: 5.11 0.02 -2.24; Zn 53: -2.63 -2.14 -2.16; O 148: 0.39 -3.94 0.54", "atoms": [{"line": "O 1s of atom 113", "is": "a hydroxyl's O", "neighbours_(and_how_many_O_each_metal_has)": "In at 2.17 Å (6 O), In at 2.24 Å (6 O), In at 2.34 Å (6 O); H at 0.973 Å", "from_the_defect_Å": 0.97, "in_the_perfect_film": "In at 2.07 Å (6 O), In at 2.10 Å (5 O), In at 2.16 Å (6 O)", "moved_from_there_Å": 0.06, "initial-state_shift_in_r²SCAN_eV": 0.96, "of_which_the_change_from_the_perfect_film_eV": 1.81, "shift_with_the_hole_eV": {"r²SCAN": 1.66, "LAK": 1.81, "HSE06": 1.68}}, {"line": "In 3d of atom 4", "is": "the nearest metal to an H on metal", "neighbours": "O at 2.11, 2.20, 2.22, 2.25 and 2.32 Å; H at 1.89 Å; nearest metal In at 3.12 Å", "from_the_defect_Å": 1.89, "in_the_perfect_film": "O at 2.07, 2.10, 2.17, 2.22, 2.23 and 2.61 Å; nearest metal Zn at 3.06 Å", "moved_from_there_Å": 0.13, "initial-state_shift_in_r²SCAN_eV": 0.22, "of_which_the_change_from_the_perfect_film_eV": 0.3, "shift_with_the_hole_eV": {"r²SCAN": 0.01, "LAK": 0.02, "HSE06": -0.02}}], "other_atoms_within_4_Å": {"columns": "the atom (and its neighbours), its distance from the defect in Å, its initial-state shift in r²SCAN, and the change in that from the perfect film, in eV", "rows": ["In 6 (5 O and 1 H, was 6 O) 2.16 0.38 0.12", "O 136 (In4) 2.54 0.12 0.06", "O 165 (In3Zn) 2.55 0.33 0.39", "In 33 (5 O, was 6 O) 2.56 0.33 0.30", "In 12 (6 O) 2.58 -0.10 0.32", "O 96 (In2Zn2, was In3Zn2) 2.62 0.36 0.53", "Zn 62 (4 O, was 5 O) 2.62 0.50 0.71", "In 29 (6 O, was 5 O) 2.71 -0.04 0.34", "O 87 (In3Zn) 2.72 0.20 0.31", "In 38 (6 O) 2.73 0.09 0.30", "O 140 (In3) 2.77 -0.18 0.20", "O 160 (In2Zn2) 2.83 0.07 0.00", "O 77 (In2Zn3) 2.93 0.18 0.41", "O 164 (In3Zn) 3.05 0.33 0.14", "O 102 (In3Zn) 3.12 0.20 0.01", "O 122 (In3Zn) 3.17 0.13 0.25", "O 81 (In3) 3.18 -0.01 0.15", "O 153 (In2Ga) 3.39 -0.26 0.32", "O 155 (InZn3) 3.45 0.10 0.35", "In 9 (5 O) 3.59 -0.17 0.14", "O 90 (In2Zn2) 3.61 -0.23 0.09", "Zn 71 (4 O) 3.73 -0.07 0.11", "O 120 (In4) 3.73 0.17 0.10", "In 8 (5 O) 3.86 0.63 0.09", "Zn 55 (4 O) 3.90 0.14 0.06", "Zn 52 (4 O) 3.98 0.22 0.21", "O 105 (In4) 3.98 0.21 0.12", "Zn 53 (5 O) 3.98 0.13 0.15", "O 148 (In3) 3.99 -0.49 0.06"]}, "initial-state_shifts_in_r²SCAN_of_the_cell's_94_O_other_than_a_hydroxyl's": {"mean_change_from_the_perfect_film_of_the_17_within_4_Å_eV": 0.21, "greatest_eV": {"here": 1.0, "at_the_same_sites_in_the_perfect_film": 1.08}, "number_over_+0.8_eV": {"here": 2, "at_the_same_sites_in_the_perfect_film": 2}}, "rough_addition_to_the_shifts_beside_the_defect_if_it_were_alone,_with_no_background_or_free_carriers,_as_a_point_charge_in_the_film's_calculated_static_permittivity_eV": 0.36, "mean_seconds_for_one_hole_on_16_vCPUs,_with_the_last_two_starting_from_r²SCAN's_orbitals": {"the start in PBEsol": 286, "r²SCAN": 528, "LAK": 612, "HSE06": 3017}, "run_times": ["r²SCAN ground state, with core levels and field gradients, in VASP, 2 runs (168 to 169 atoms): 593 to 949 s each on 16 vCPUs (Intel Xeon).", "single points with a core hole in r²SCAN, then LAK, then HSE06, in VASP, 2 runs (169 atoms): 3,916 to 4,976 s each on 16 vCPUs (AMD EPYC).", "LAK ground state, with core levels and field gradients, in VASP (169 atoms): 854 s on 16 vCPUs (AMD EPYC).", "HSE06 ground state, with core levels and field gradients, in VASP (169 atoms): 2,954 s on 16 vCPUs (AMD EPYC)."]}